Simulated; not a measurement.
{"film": "amorphous In–Ga–Zn oxide (In:Ga:Zn = 5:1:3)", "defect": "one added H", "method": "Plane-wave PAW DFT in VASP 6.6.1, with the potentials In_d, Ga_d_GW, Zn, O and H, at 450 eV, in a periodic amorphous cell of about 72 metal atoms, made self-consistent at the one k-point (¼, ¼, ¼). Each run begins with a rough one in PBEsol, which in a charged cell gives a BRMIX warning, as it starts from neutral atoms. Every run is a single point at a structure that r²SCAN relaxed in our DFT code, in a cell that a learned potential had quenched. A defect's structure is a minimum from a search about one site. It needn't be the lowest there, nor its charge the stable one. The cell has one defect for about 100 O, and a uniform background cancels any charge. Its O are matched to the perfect film's by the least movement, which also names any vacant site, and a distance from the defect is from the nearest of that site and its H. r²SCAN and LAK are meta-GGAs, and HSE06 is a screened hybrid. A shift is a core electron's binding energy, as XPS sees it, less its element's mean in the perfect cell. An initial-state shift has no hole, and is that of the depth of r²SCAN's 1s level, for the metals too. A shift with the hole comes from the cost in total energy of taking an electron from one atom's O 1s, In 3d, Ga 2p or Zn 2p shell and out of the cell, while the valence electrons relax, without spin, and the atoms and the other core electrons are held. That cost less the 1s level's depth is set against its mean over eight O, or two atoms of that metal, drawn at random from the perfect cell, and the difference is added to the initial-state shift. A defect's cell is aligned with the perfect one on the levels of the half of the atoms that lie furthest from the defect. The atoms described are any hydroxyl's O, the nearest metal to any H on metal and, where electrons are trapped, the nearby metal or pair of metals whose spheres gain most s electrons in r²SCAN. Beside an H, those must also match the metals that hold the electrons in our DFT code. If that leaves no O or no metal, the most changed one is added, which is that within 4 Å whose 1s level the defect moves most, up or down. In, Ga and Zn count as bonded to O within 2.65, 2.35 and 2.5 Å, and to H within 2.45, 2.2 and 2.25, and H to O within 1.3.", "film's_making": "The film is modelled by 6 cubic, periodic and stoichiometric cells of 168 atoms, with no surface and no hydrogen of their own. A learned potential cooled each from a melt, at 10 K/ps from 1,900 to 700 K, at no pressure. 2 more of this film's cells were dropped for beginning to crystallise. r²SCAN relaxed the cells to zero pressure, though a cube keeps a shear stress of about 1 GPa, and aged them: it put a vacancy (neutral, and +2) or a proton at each O, or a hydride beside each metal atom, relaxed, undid that and relaxed again, and kept any form that was over 0.04 eV lower with no O–O or metal–metal bond. A wider search can still find lower ones. A sputtered or ALD film isn't made so, and its structure may differ.", "known_errors": "An initial-state shift can have the wrong sign beside a defect: in our first 450 or so defects, r²SCAN's hole added 0.4 to 1.0 eV at a hydroxyl, and took 0.3 to 1.0 eV from a metal with trapped electrons, 0.2 ± 0.1 from a hydride's metal and 0.1 ± 0.2 from an O beside a vacancy. Beside a charged defect that was alone, with no free carriers, the shifts would be roughly 0.2 eV higher for each positive charge and lower for each negative one, which can be 100% of them, and that isn't added. The few drawn atoms leave the zero of the shifts with a hole unsure by about 0.04 eV, or 8% of a shift of 0.5 eV. In five defects' cells, a cutoff of 600 eV or four k-points moved r²SCAN's shifts by at most 0.01 eV, or 2% of their mean size. Between gases, such shifts were within about 5% of those of PySCF with all electrons, though each metal had only two or three gases. No larger cell was tried, and no second code has repeated a film.", "lab_check": "Against hydroxyls' measured O 1s shifts in eight crystalline hydroxides and oxyhydroxides, r²SCAN's were 14% (0.16 eV) off on average, mostly too small, which passes our bar of 25%. LAK's and HSE06's were 12% off. In amorphous InGaZnO₄, ZnGa₂O₄ and ZnAl₂O₄, seven separations of O 1s from a metal's line, less the same in that metal's own oxide, were 92% (0.23 eV) off in r²SCAN, which misses that bar, though the sources themselves scatter by 0.1 to 0.3 eV. The shifts of metal–metal bonds in GaSe and InSe had the right sign and were 33% too small, but are too few for a test. No shift at a vacancy or a hydride was checked.", "series": "XPS shifts: added H atoms in amorphous In–Ga–Zn oxide (In:Ga:Zn = 5:1:3)", "cell": {"name": "cell 6, site 143", "atoms_with_no_defect": "In40 Ga8 Zn24 O96", "side_Å": 12.89, "film's_density_g/cm³": 6.31}, "charge": "+1", "hydrogen_is": "a hydroxyl", "atoms_within_4_Å_of_the_defect_or_described_below,_by_their_numbers_in_this_cell,_xyz_in_Å": "H 168: 0.00 0.00 0.00; O 125: 0.30 -1.00 -0.08; O 83: -0.46 1.38 0.16; O 133: 2.32 0.65 0.69; In 19: -1.31 -1.96 -1.05; In 34: 1.46 -1.17 1.85; In 27: 2.35 -0.37 -1.24; In 14: -1.49 1.10 2.03; In 39: -2.06 1.48 -1.25; In 0: 1.18 2.52 0.91; O 113: -0.34 -0.56 2.96; O 143: -1.92 -0.29 -2.33; O 148: 1.10 -1.09 -2.80; O 163: -3.11 0.82 0.49; O 128: -2.22 -2.14 1.71; O 160: 0.39 2.09 2.85; O 98: 2.77 -2.25 0.50; O 123: 2.52 1.60 -2.19; Ga 47: -3.47 -0.94 1.00; O 94: -0.53 -3.85 -0.16; O 90: -3.41 -1.87 -0.65; O 91: 1.19 3.74 -0.77", "atoms": [{"line": "O 1s of atom 125", "is": "a hydroxyl's O", "neighbours_(and_how_many_O_each_metal_has)": "In at 2.12 Å (5 O), In at 2.25 Å (6 O), In at 2.44 Å (6 O); H at 1.042 Å", "from_the_defect_Å": 1.04, "in_the_perfect_film": "In at 2.07 Å (5 O), In at 2.18 Å (6 O), In at 2.23 Å (5 O), In at 2.47 Å (6 O)", "moved_from_there_Å": 0.62, "initial-state_shift_in_r²SCAN_eV": 0.64, "of_which_the_change_from_the_perfect_film_eV": 0.78, "shift_with_the_hole_eV": {"r²SCAN": 0.98, "LAK": 1.11, "HSE06": 1.0}}, {"line": "In 3d of atom 27", "is": "the most changed metal within 4 Å", "neighbours": "O at 2.12, 2.14, 2.18, 2.19, 2.44 and 2.59 Å; nearest metal Zn at 3.31 Å", "from_the_defect_Å": 2.68, "in_the_perfect_film": "O at 2.11, 2.17, 2.19, 2.19 and 2.23 Å; nearest metal In at 3.25 Å", "moved_from_there_Å": 0.19, "initial-state_shift_in_r²SCAN_eV": 0.42, "of_which_the_change_from_the_perfect_film_eV": 0.26, "shift_with_the_hole_eV": {"r²SCAN": 0.34, "LAK": 0.37, "HSE06": 0.37}}], "other_atoms_within_4_Å": {"columns": "the atom (and its neighbours), its distance from the defect in Å, its initial-state shift in r²SCAN, and the change in that from the perfect film, in eV", "rows": ["O 83 (In3) 1.46 -0.20 0.33", "O 133 (In3Zn) 2.50 0.31 0.02", "In 19 (5 O) 2.58 0.47 0.09", "In 34 (6 O) 2.63 0.38 0.22", "In 14 (6 O) 2.75 -0.18 0.03", "In 39 (5 O) 2.83 -0.25 0.08", "In 0 (5 O) 2.93 -0.14 0.02", "O 113 (In3Ga) 3.03 -0.07 -0.02", "O 143 (In2Zn2) 3.04 0.29 -0.01", "O 148 (In3) 3.20 -0.23 0.12", "O 163 (In3Ga) 3.26 -0.34 -0.04", "O 128 (InGa2) 3.53 -0.33 -0.07", "O 160 (In3Zn, was In4Zn) 3.55 -0.17 0.03", "O 98 (In4, was In3) 3.60 0.02 0.60", "O 123 (In2Zn2) 3.70 -0.01 0.04", "Ga 47 (5 O) 3.73 -0.30 -0.04", "O 94 (In4) 3.88 0.33 0.31", "O 90 (InGaZn2) 3.94 0.17 -0.01", "O 91 (In2Zn2) 4.00 0.00 0.06"]}, "initial-state_shifts_in_r²SCAN_of_the_cell's_95_O_other_than_a_hydroxyl's": {"mean_change_from_the_perfect_film_of_the_13_within_4_Å_eV": 0.11, "greatest_eV": {"here": 0.63, "at_the_same_sites_in_the_perfect_film": 0.65}, "number_over_+0.8_eV": {"here": 0, "at_the_same_sites_in_the_perfect_film": 0}}, "rough_addition_to_the_shifts_beside_the_defect_if_it_were_alone,_with_no_background_or_free_carriers,_as_a_point_charge_in_the_film's_calculated_static_permittivity_eV": 0.18, "mean_seconds_for_one_hole_on_16_vCPUs,_with_the_last_two_starting_from_r²SCAN's_orbitals": {"the start in PBEsol": 243, "r²SCAN": 402, "LAK": 470, "HSE06": 2390}, "run_times": ["r²SCAN ground state, with core levels and field gradients, in VASP, 2 runs (168 to 169 atoms): 594 to 766 s each on 16 vCPUs (AMD EPYC, Intel Xeon).", "single points with a core hole in r²SCAN, then LAK, then HSE06, in VASP, 2 runs (169 atoms): 3,507 s each on 16 vCPUs (AMD EPYC).", "LAK ground state, with core levels and field gradients, in VASP (169 atoms): 922 s on 16 vCPUs (AMD EPYC).", "HSE06 ground state, with core levels and field gradients, in VASP (169 atoms): 3,070 s on 16 vCPUs (AMD EPYC)."]}